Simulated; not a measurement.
{"formula": "Hf2Co3Pt3", "space_group": "Pmmm", "property": "electric field gradients and quadrupole couplings", "method": {"name": "r²SCAN", "program": "dft", "known_error": "These runs use the DFT code's usual PAW data, as the ground state did."}, "notes": ["The gradients are for atoms at rest. Vzz is the tensor's principal value of largest size. A coupling is the size of eQVzz/h, for the isotope's tabulated quadrupole moment Q (Stone, IAEA, INDC(NDS)-0833, 2021). A site's number counts its element's sites in the structure's order.", "Spin–orbit coupling is left out, which can move the gradients at and beside Hf and Pt. In our tests it moved some heavy elements' by next to nothing, and Bi's in Bi₂Se₃ by over half.", "The gradients are those of the magnetic state, whose order, uneven filling of the orbitals or slight distortion can give a site a gradient or an asymmetry that the structure's symmetry forbids. Where it makes a site's atoms differ, the largest is given. An NQR line leaves out the hyperfine field of that order, which would split it.", "The remaining notes are on the crystal's structure and ground state.", "r²SCAN puts the magnetic metals Cr, Fe and Co too low in energy beside many of their compounds, so one that has been made can seem unstable, most of all where that element is among its competing phases.", "r²SCAN can give a metal moments that are too large, or that the real one lacks, and can choose the wrong order."], "caution": "Some of these results are doubtful; see the notes after them.", "structure": {"cell": {"a": 3.879, "b": 3.876, "c": 7.717}, "sites": [["Hf", "2q", 0, 0, 0.2396], ["Co", "1b", 0.5, 0, 0], ["Co", "1e", 0, 0.5, 0], ["Co", "1g", 0, 0.5, 0.5], ["Pt", "1d", 0.5, 0, 0.5], ["Pt", "2t", 0.5, 0.5, 0.2428]], "relaxed_in": "r²SCAN", "starting_structure": "a guess, made by putting other elements into a known structure and scaling its cell"}, "values": {"sites": {"Hf": {"Vzz_1e21_V_per_m2": 3.8, "asymmetry": 0.87, "isotope": "177Hf", "quadrupole_coupling_size_MHz": 309, "highest_NQR_line_MHz": 60.9}, "Co1": {"Vzz_1e21_V_per_m2": 3.62, "asymmetry": 0.48, "isotope": "59Co", "quadrupole_coupling_size_MHz": 36.8, "highest_NQR_line_MHz": 7.7}, "Co2": {"Vzz_1e21_V_per_m2": 3.3, "asymmetry": 0.47, "isotope": "59Co", "quadrupole_coupling_size_MHz": 33.6, "highest_NQR_line_MHz": 7.03}, "Co3": {"Vzz_1e21_V_per_m2": -3.42, "asymmetry": 0.03, "isotope": "59Co", "quadrupole_coupling_size_MHz": 34.8, "highest_NQR_line_MHz": 7.45}, "Pt1": {"Vzz_1e21_V_per_m2": -6.73, "asymmetry": 0.61, "Vzz_axis": "along b"}, "Pt2": {"Vzz_1e21_V_per_m2": -8.93, "asymmetry": 0.1, "Vzz_axis": "along c"}}}, "ground_state": {"method": "r²SCAN", "program": "dft", "energy_above_hull_meV_per_atom": 60, "magnetic_order": "ferromagnetic"}, "notes_on_the_results": {"notes": ["By Löwdin's projections in the DFT code, Pt1's d orbitals hold 8.95 electrons, and dxy + dx²−y² − (dxz + dyz)/2 − dz² is −0.02, with z along the axis of Vzz; Pt2's d orbitals hold 8.93 electrons, and dxy + dx²−y² − (dxz + dyz)/2 − dz² is −0.04, with z along the axis of Vzz. These counts move charge from anions to cations, so they compare only between sites with like neighbours, and to about 0.03 electron. A positive imbalance makes Vzz more positive, but uneven p orbitals, which aren't counted, often outweigh it.", "The gradient at Pt1 and Pt2 is what is left of large parts that cancel.", "At Hf, Co1, Co2 and Co3, a coarser mesh of k-points may change the gradient by up to a quarter, or by 0.04 × 10²¹ V/m² where it is small.", "We haven't compared a gradient at Pt1 and Pt2 with measurement, so the known error doesn't cover it.", "Where the asymmetry is near 1, Vzz's sign and axis say little."]}, "run_times": {"this_property": ["r²SCAN single point with electric field gradients (8 atoms, 3,468 k-points, spin-polarised): 3.7 min on 16 vCPUs (Intel Xeon).", "r²SCAN single point with electric field gradients on a coarser k-mesh as a check (8 atoms, 1,568 k-points, spin-polarised): 2.2 min on 16 vCPUs (Intel Xeon).", "r²SCAN single point (8 atoms, 800 k-points, spin-polarised): 58 s on 16 vCPUs (AMD EPYC).", "Together these used 1.8 vCPU-hours."]}}